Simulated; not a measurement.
{"formula": "Pb2SiS4", "space_group": "P2_1/c", "property": "Bader charges", "method": {"name": "r²SCAN, with Bader's analysis of the density", "program": "our DFT code", "known_error": "In our tests on over 100 crystals, our DFT code's and VASP's mean charges of an element differed by 0.01 e in the median, and by about 0.3 e at most, in perchlorates, where our DFT code's match a calculation with all the electrons."}, "notes": ["A Bader charge is not an oxidation state: in a salt it's usually smaller, and in an alloy it also counts how the atoms share the space.", "Our own script averages the atoms' charges, and gives any maximum of the density on a bond between two like atoms of a non-metal or metalloid to those atoms.", "The values leave out spin–orbit coupling.", "The remaining notes are on the crystal's structure and ground state.", "The gap in r²SCAN is typically 20 to 30% too narrow, by our tests.", "With spin–orbit coupling a gap in r²SCAN is usually too narrow, so it needn't be nearer the real one than the gap without."], "caution": "The crystal's structure or ground state is in some doubt; see the notes after the results.", "structure": {"cell": {"a": 6.637, "b": 6.823, "c": 16.862, "beta": 108.56}, "sites": [["Pb", "4e", 0.2436, 0.2949, 0.0215], ["Pb", "4e", 0.2641, 0.1739, 0.7897], ["Si", "4e", 0.2103, 0.7419, 0.3977], ["S", "4e", -0.0056, 0.489, 0.1396], ["S", "4e", -0.0153, 0.5099, 0.6243], ["S", "4e", 0.3807, 0.7221, 0.0273], ["S", "4e", 0.42, 0.7161, 0.3251]], "relaxed_in": "r²SCAN", "starting_structure": "a measured one from the Crystallography Open Database"}, "values": {"mean_charges_e": {"Pb": 1.13, "Si": 2.7, "S": -1.24}, "mean_basin_volumes_Å3": {"Pb": 26.0, "Si": 5.5, "S": 30.9}}, "ground_state": {"method": "r²SCAN", "program": "our DFT code", "energy_above_hull_meV_per_atom": 5, "magnetic_order": "none"}, "notes_on_the_results": {"notes": ["The remaining notes are on the crystal's structure and ground state.", "Its volume ends 6% larger than in the measured structure from which it began, which is beyond the usual error.", "The crystal lies 5 meV per atom above another structure of this formula, one built by analogy with a form of Pb₂SiSe₄, in space group P2_1/c too but with its atoms arranged differently."]}, "run_times": {"this_property": ["Our DFT code, r²SCAN single point with Bader charges (28 atoms, 60 k-points): 20 s on 16 vCPUs (AMD EPYC)."]}}